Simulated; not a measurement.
{"formula": "HfTi2Bi", "space_group": "P4/mmm", "property": "magnetocrystalline anisotropy and orbital moments", "method": {"name": "r²SCAN with spin–orbit coupling, in the projected form, by second variation, summed by tetrahedra, without the spins' canting", "program": "dft", "known_error": "On 20 ferromagnetic metals in our tests, given their measured structures and orders, it had the measured easy direction for 16 and the anisotropy constant within a factor of two for 10, but another order can reverse its sign. r²SCAN has no unique form for spins that can tilt. On 60 random magnets with small cells, in the DFT code but with smearing, older PAW data and coarser k-meshes, the spin–orbit part in its multicollinear form, which we trust less, differed from the projected form's by a median of 21%, and had the other sign for 6."}, "notes": ["With so heavy an element, second variation can be a third off a self-consistent result.", "The anisotropy is for 0 K, and includes the dipolar energy. We haven't tested the orbital moments against measurements.", "The remaining notes are on the crystal's structure and ground state.", "r²SCAN can give a metal moments that are too large, or that the real one lacks, and can choose the wrong order."], "structure": {"cell": {"a": 4.579, "c": 3.819}, "sites": [["Hf", "1a", 0, 0, 0], ["Ti", "2e", 0, 0.5, 0.5], ["Bi", "1c", 0.5, 0.5, 0]], "relaxed_in": "r²SCAN", "starting_structure": "a calculated one from the Alexandria database"}, "values": {"anisotropy_constant_MJ_per_m3": -1.17, "anisotropy_energy_meV_per_magnetic_atom": -0.29, "easy_plane_at_right_angles_to": "c", "direction_is_clear_of_the_k_point_error": true, "orbital_moments_μB": {"spins along c": {"Ti": -0.041}, "spins along a": {"Ti": -0.054}}}, "ground_state": {"method": "r²SCAN", "program": "dft", "energy_above_hull_meV_per_atom": 63, "magnetic_order": "antiferromagnetic"}, "notes_on_the_results": {"notes": ["In the calculated order, spins are opposed in all of the Ti–Ti pairs at 3.24 Å and in all at 3.82 Å. The real crystal's pattern can be another.", "Spin–orbit coupling is added to the collinear state by second variation. In r²SCAN the spin moments within atomic spheres are Ti ±1.06 μB.", "The spins lie in the plane at right angles to c. Along c they cost 0.293 meV per magnetic atom more, so K = −1.17 MJ/m³, to within about 0.07 from the k-points and how they are summed.", "In meV per magnetic atom, the energy along a less that along c is made of −0.280 from spin–orbit coupling in second variation with smearing, −0.015 from removing the smearing and +0.002 from the dipolar fields between the atoms (without a sample's shape). Half the change in each element's spin–orbit energy is Hf −0.273, Ti +0.023, Bi −0.012. That splits what two elements cause together equally between them, and would add up to the first part if second order were exact.", "Orbital moments are means over a site's atoms, projected on orthogonalised (Löwdin) atomic orbitals, in second variation, and positive where parallel to the atom's spin.", "The dipolar part is summed over the spin density of the run without spin–orbit coupling. It leaves out each atom's field on itself, taking an atom to be all the points that lie nearest to it. With touching spheres as the atoms, it would be +0.003 meV per magnetic atom, in place of +0.002.", "In its projected form, r²SCAN sees the spin density only along the direction that is being tested, so a tilt of the spins away from that direction has no exchange field. Symmetry lets the spins cant when they lie along some of these directions. The projected form leaves out the energy of that canting, which can exceed the whole anisotropy, and reverse its sign.", "The finest k-mesh has 2,048 points. The directions' energies are summed on it by tetrahedra, which have no smearing but converge more slowly with the k-mesh. The density, the spin and orbital moments and the elements' shares have a Gaussian smearing of 0.1 eV. The PAW data and the cutoff, of 396 eV, are the defaults of the DFT code."]}, "run_times": {"this_property": ["r²SCAN single point (8 atoms, 256 k-points, spin-polarised): 11 s on 4 vCPUs (Intel Xeon).", "NumPy and SciPy, dipolar sum over the spin density: 2 s on 4 vCPUs (Intel Xeon).", "r²SCAN single point with force-theorem magnetic anisotropy, continued from the converged state (8 atoms, 256 k-points, 2,048-point k-mesh for the non-self-consistent bands, spin-polarised): 97 s on 4 vCPUs (Intel Xeon).", "Together these used 7.3 vCPU-minutes."]}}